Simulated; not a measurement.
{"material": "amorphous SiO₂/largely crystalline HfO₂ with an oxide layer of 75% Ta and 25% Mo", "family": "dipole layers between amorphous silica and largely crystalline hafnia", "design": {"dopant": "Mo", "codopant": "Ta", "share": 75}, "added_cations_1e14_per_cm2": {"Mo": 1.81, "Ta": 5.44}, "method": "Learned potentials made this structure. NEP89 quenched the two films, and PET-MAD relaxed them, and then, with every mass set to 25 u, melted the middle of the stack at 5000 K, held it at 3200 K for 4.5 ps, cooled it to 1400 K in 9 ps and then to 100 K, and relaxed it. r²SCAN at 500 eV (PAW, Γ point, dipole correction) then relaxed it for up to 12 steps, towards 0.12 eV/Å. Atoms tagged 0 stayed where the potentials put them, and those tagged 2 moved as one body. The undoped stacks' and crystalline oxides' values were calculated beforehand in the DFT code, with the same PAW files. A threshold shift is the vacuum step of a blank, which is the same stack with a layer of HfO₂, less this stack's.", "check_against_measurements": "This method missed its check: for six elements, differences between mean shifts were 0.32 V off, where 0.25 was allowed and predicting no change gives 0.44. That supports a large change's direction, and not its size. The other quantities are unchecked. No measured shift was compared for Mo.", "limits": "There is no silicon channel, gate metal or fixed charge, and the layer was put at the interface by hand. The potentials have no explicit long-range electrostatics. PET-MAD's energies favour large dipoles more than r²SCAN's do, so it probably exaggerates differences between layers. The slab's free faces can set its gap. The melt's height is fixed by an assumed volume for each oxide, which the added thickness mostly repeats.", "note": "This is one small glass. Its step scatters from glass to glass by 0.6 to 1.2 V, depending on the layer, so only the mean of many is a prediction. A state's shares are as the DFT code divides it among the atoms, and another division would give other shares.", "zero_of_the_shifts": "The blank only adds HfO₂ to HfO₂, which should shift nothing, yet its vacuum step lies 0.26 ± 0.05 V from that of the stack with no layer, for an unknown cause. So the zero of these shifts is unsure by about that much, and those from the blank were mostly more negative than the measured ones.", "threshold_shift_of_all_cells_V": {"mean": -0.332, "standard_error": 0.071, "cells": 123, "mean_from_the_stack_with_no_layer": -0.061}, "r2SCAN": {"vacuum_step_hafnia_less_silica_eV": -2.081, "slab_gap_eV": 1.563, "highest_filled_state_shares": {"O": 0.95, "Si": 0.05, "Hf": 0.0, "Ta": 0.0, "Mo": 0.0}, "lowest_empty_state_shares": {"O": 0.39, "Si": 0.01, "Hf": 0.02, "Ta": 0.01, "Mo": 0.58}, "threshold_shift_V": 0.078, "largest_force_left_eV_per_angstrom": 0.041, "dopants": {"Mo": {"effective_coordination_number": 3.87, "oxygen_bond_angstrom": 1.779, "share_of_its_oxygens_on_Si": 0.12, "share_of_its_oxygens_on_Hf": 0.5}, "Ta": {"effective_coordination_number": 4.88, "oxygen_bond_angstrom": 1.926, "share_of_its_oxygens_on_Si": 0.32, "share_of_its_oxygens_on_Hf": 0.27}}, "Si_O_Si_bridges": 44, "oxygens_on_one_Si": 8, "O_O_bonds": 0}, "structure_from_the_learned_potentials": {"cell_angstrom": [10.5, 10.5, 31.0], "elements": "O O Si O Si Si Si O O O O Si O O O O O O O Si O Si O Si O Si Si O O Si O Si O O O O O Si O O Si O Si Si O O Si O O O O Si Si O O O Si O Si O O O O O O O O Si O Si Si O Hf O O Hf O Hf O O Hf O Hf O O O O O Hf Hf O O Hf O O O O Hf O O Hf O O O O O O O Hf Hf O O O O Hf O Hf O Hf Hf O O Hf Hf Hf O O Hf O O Hf O Hf O O O O Hf O Hf O O O O O O O O O O O O O O O O Ta O O O O Mo Ta Mo Ta O O Ta O O Ta O Ta", "tags": "01110001101101101001010101101101101111000100010111111011000110001001110122111111122221211221121121211211112212212122222112221121222221112211212111111111111111111111111111111", "positions_angstrom": [[1.367, 3.552, 9.41], [2.472, 2.483, 17.073], [6.734, 5.104, 9.962], [5.009, 3.863, 12.222], [2.68, 0.043, 7.615], [1.785, 3.06, 7.914], [7.221, 2.867, 6.298], [4.976, 8.946, 13.238], [9.004, 8.873, 11.236], [1.906, 1.447, 7.847], [4.91, 1.087, 12.371], [3.874, 7.942, 12.632], [5.672, 4.278, 9.002], [10.157, 0.435, 16.203], [4.074, 6.346, 12.678], [3.459, 10.0, 8.961], [4.913, 3.394, 16.939], [0.466, 3.497, 6.988], [2.461, 7.602, 8.94], [1.042, 4.833, 15.469], [6.526, 1.433, 5.897], [1.461, 7.86, 14.641], [8.234, 2.994, 7.651], [7.993, 10.086, 10.803], [9.153, 5.465, 6.921], [4.378, 5.226, 11.524], [9.643, 1.789, 11.998], [6.089, 9.77, 7.131], [8.769, 1.007, 10.845], [5.746, 10.354, 13.012], [8.081, 5.749, 9.239], [0.113, 8.775, 11.191], [2.832, 2.457, 11.67], [5.876, 3.805, 6.511], [9.975, 4.979, 15.947], [0.501, 7.266, 11.73], [3.087, 4.753, 10.722], [1.76, 3.542, 11.01], [10.291, 7.312, 8.234], [7.688, 7.738, 7.709], [4.943, 3.433, 7.822], [6.891, 1.576, 16.722], [8.811, 6.591, 8.042], [9.366, 3.856, 6.768], [3.839, 0.305, 6.467], [3.67, 8.41, 11.096], [5.399, 0.698, 6.864], [1.068, 4.665, 12.068], [9.244, 5.615, 12.849], [5.599, 5.998, 10.718], [2.593, 8.196, 13.598], [0.299, 5.918, 12.575], [8.17, 4.373, 12.684], [5.242, 8.067, 8.921], [7.455, 4.398, 11.252], [9.721, 0.723, 13.271], [3.756, 8.474, 9.492], [8.5, 3.417, 5.379], [6.584, 8.789, 8.299], [7.646, 3.803, 17.307], [0.993, 6.205, 14.276], [1.533, 9.385, 7.318], [3.312, 3.668, 7.612], [7.314, 9.8, 9.348], [9.649, 8.329, 16.995], [0.505, 9.265, 9.711], [5.182, 1.82, 8.054], [0.452, 10.26, 13.567], [8.808, 2.93, 12.796], [4.173, 2.51, 12.526], [1.046, 8.33, 8.497], [0.948, 9.8, 12.102], [8.365, 9.756, 24.087], [4.867, 0.692, 25.614], [8.365, 0.042, 18.247], [1.33, 0.205, 20.343], [4.671, 6.78, 15.437], [5.085, 5.483, 20.177], [6.614, 9.539, 20.074], [1.414, 4.252, 21.908], [10.153, 2.807, 21.483], [10.112, 5.624, 23.805], [1.36, 4.505, 24.091], [3.115, 0.368, 23.802], [3.113, 5.616, 23.796], [5.074, 0.849, 18.163], [10.115, 0.373, 23.794], [2.128, 5.131, 16.626], [1.168, 5.52, 20.298], [6.614, 7.092, 25.187], [1.362, 0.69, 25.615], [2.182, 3.919, 19.399], [4.94, 0.292, 20.206], [1.36, 3.132, 25.565], [3.173, 6.141, 20.365], [8.276, 4.272, 21.989], [4.859, 3.134, 25.569], [8.383, 5.516, 20.389], [3.112, 3.09, 23.609], [4.634, 5.723, 18.093], [6.64, 2.879, 21.519], [8.362, 5.944, 25.621], [10.165, 1.376, 19.972], [1.422, 1.76, 21.728], [8.332, 6.965, 21.828], [10.067, 9.398, 19.912], [10.113, 8.347, 23.608], [6.613, 8.345, 23.604], [6.632, 8.118, 21.487], [10.114, 7.094, 25.193], [4.864, 5.942, 25.61], [5.007, 6.937, 21.709], [10.115, 3.097, 23.607], [8.357, 1.742, 21.728], [3.115, 7.089, 25.184], [3.114, 8.342, 23.6], [10.115, 1.84, 25.189], [6.615, 0.373, 23.797], [6.615, 1.838, 25.192], [3.144, 2.844, 21.284], [4.734, 9.455, 21.851], [8.365, 0.691, 25.615], [1.364, 9.756, 24.086], [3.114, 1.839, 25.193], [10.072, 8.102, 21.494], [6.719, 6.692, 19.85], [8.363, 8.386, 25.56], [3.162, 7.875, 21.558], [4.863, 8.384, 25.558], [8.366, 3.132, 25.562], [4.863, 4.501, 24.09], [6.615, 5.62, 23.799], [8.364, 4.508, 24.092], [4.066, 8.331, 17.759], [4.519, 3.399, 19.387], [8.406, 9.497, 21.946], [1.366, 8.384, 25.559], [4.865, 9.755, 24.086], [2.855, 9.025, 19.86], [8.392, 0.238, 20.292], [1.366, 5.943, 25.616], [1.601, 6.977, 18.581], [6.609, 3.094, 23.611], [1.283, 6.991, 21.746], [9.996, 4.209, 20.051], [6.695, 1.585, 19.843], [4.914, 1.704, 21.667], [1.638, 0.58, 14.297], [7.412, 4.528, 14.177], [4.899, 4.234, 21.858], [6.244, 0.278, 14.491], [1.922, 8.031, 16.176], [0.454, 2.4, 11.376], [1.327, 3.408, 14.835], [3.832, 2.63, 14.14], [1.348, 10.009, 18.117], [8.097, 4.867, 15.905], [1.31, 9.51, 21.953], [6.851, 4.105, 19.795], [3.079, 1.172, 20.017], [6.894, 10.049, 11.958], [9.886, 9.919, 17.544], [2.592, 1.848, 15.251], [2.325, 8.408, 17.995], [5.481, 7.109, 16.91], [0.199, 8.831, 14.355], [3.847, 0.489, 15.826], [6.173, 2.654, 18.151], [7.288, 6.385, 16.514], [9.977, 6.684, 19.964], [5.668, 0.188, 16.316], [6.202, 8.94, 16.69], [3.277, 4.013, 17.822]]}, "structure_after_r2SCAN": {"cell_angstrom": [10.5, 10.5, 31.0], "elements": "O O Si O Si Si Si O O O O Si O O O O O O O Si O Si O Si O Si Si O O Si O Si O O O O O Si O O Si O Si Si O O Si O O O O Si Si O O O Si O Si O O O O O O O O Si O Si Si O Hf O O Hf O Hf O O Hf O Hf O O O O O Hf Hf O O Hf O O O O Hf O O Hf O O O O O O O Hf Hf O O O O Hf O Hf O Hf Hf O O Hf Hf Hf O O Hf O O Hf O Hf O O O O Hf O Hf O O O O O O O O O O O O O O O O Ta O O O O Mo Ta Mo Ta O O Ta O O Ta O Ta", "tags": "01110001101101101001010101101101101111000100010111111011000110001001110122111111122221211221121121211211112212212122222112221121222221112211212111111111111111111111111111111", "positions_angstrom": [[1.367, 3.552, 9.41], [2.238, 2.695, 17.031], [6.707, 5.13, 9.947], [4.947, 3.92, 12.22], [2.68, 0.043, 7.615], [1.785, 3.06, 7.914], [7.221, 2.867, 6.298], [4.876, 9.035, 13.266], [8.966, 9.041, 11.274], [1.906, 1.447, 7.847], [4.788, 1.179, 12.441], [3.819, 8.0, 12.639], [5.672, 4.278, 9.002], [9.76, 0.555, 16.097], [4.077, 6.413, 12.698], [3.459, 10.0, 8.961], [4.636, 3.723, 16.9], [0.466, 3.497, 6.988], [2.461, 7.602, 8.94], [0.777, 5.018, 15.424], [6.526, 1.433, 5.897], [1.321, 7.974, 14.556], [8.234, 2.994, 7.651], [7.907, 10.193, 10.807], [9.153, 5.465, 6.921], [4.336, 5.294, 11.526], [9.504, 1.911, 11.978], [6.089, 9.77, 7.131], [8.605, 1.158, 10.825], [5.65, 10.437, 13.02], [8.081, 5.749, 9.239], [0.064, 8.89, 11.194], [2.725, 2.535, 11.693], [5.876, 3.805, 6.511], [9.722, 5.211, 15.901], [0.402, 7.372, 11.72], [3.022, 4.84, 10.756], [1.679, 3.622, 11.014], [10.291, 7.312, 8.234], [7.688, 7.738, 7.709], [4.943, 3.433, 7.822], [6.588, 1.884, 16.63], [8.811, 6.591, 8.042], [9.366, 3.856, 6.768], [3.839, 0.305, 6.467], [3.656, 8.437, 11.093], [5.399, 0.698, 6.864], [0.962, 4.779, 12.016], [9.124, 5.71, 12.812], [5.565, 6.03, 10.697], [2.48, 8.246, 13.529], [0.175, 6.014, 12.524], [8.058, 4.458, 12.694], [5.242, 8.067, 8.921], [7.392, 4.417, 11.244], [9.558, 0.789, 13.196], [3.756, 8.474, 9.492], [8.5, 3.417, 5.379], [6.584, 8.789, 8.299], [7.421, 4.026, 17.301], [0.827, 6.329, 14.22], [1.533, 9.385, 7.318], [3.312, 3.668, 7.612], [7.314, 9.8, 9.348], [9.284, 8.508, 16.984], [0.505, 9.265, 9.711], [5.182, 1.82, 8.054], [0.311, 10.383, 13.528], [8.714, 3.03, 12.856], [4.064, 2.608, 12.547], [1.046, 8.33, 8.497], [0.902, 9.931, 12.092], [7.983, 10.076, 24.004], [4.485, 1.012, 25.532], [7.987, 0.287, 18.166], [0.973, 0.498, 20.252], [4.325, 7.11, 15.458], [4.711, 5.794, 20.129], [6.252, 9.86, 20.012], [1.034, 4.553, 21.833], [9.798, 3.112, 21.402], [9.73, 5.944, 23.723], [0.978, 4.825, 24.008], [2.733, 0.688, 23.72], [2.731, 5.936, 23.714], [4.795, 1.136, 18.102], [9.733, 0.694, 23.712], [1.835, 5.356, 16.588], [0.803, 5.828, 20.222], [6.232, 7.412, 25.105], [0.98, 1.01, 25.533], [1.841, 4.196, 19.358], [4.589, 0.614, 20.142], [0.978, 3.453, 25.483], [2.802, 6.44, 20.328], [7.895, 4.602, 21.903], [4.477, 3.454, 25.487], [8.016, 5.838, 20.298], [2.73, 3.41, 23.526], [4.254, 5.986, 18.063], [6.287, 3.2, 21.446], [7.98, 6.264, 25.539], [9.805, 1.682, 19.89], [1.062, 2.055, 21.637], [7.956, 7.278, 21.739], [9.705, 9.702, 19.811], [9.731, 8.667, 23.526], [6.231, 8.665, 23.522], [6.261, 8.432, 21.405], [9.732, 7.414, 25.111], [4.482, 6.263, 25.528], [4.642, 7.253, 21.64], [9.733, 3.418, 23.525], [8.003, 2.058, 21.659], [2.733, 7.409, 25.101], [2.732, 8.662, 23.518], [9.733, 2.161, 25.106], [6.233, 0.693, 23.715], [6.233, 2.159, 25.11], [2.779, 3.136, 21.213], [4.352, 9.766, 21.764], [7.983, 1.011, 25.532], [0.982, 10.076, 24.004], [2.732, 2.159, 25.111], [9.702, 8.412, 21.414], [6.338, 7.018, 19.756], [7.981, 8.706, 25.478], [2.786, 8.176, 21.489], [4.481, 8.704, 25.476], [7.984, 3.452, 25.48], [4.481, 4.821, 24.008], [6.233, 5.94, 23.716], [7.982, 4.828, 24.01], [3.754, 8.59, 17.818], [4.18, 3.658, 19.343], [8.044, 9.811, 21.86], [0.984, 8.704, 25.477], [4.483, 10.075, 24.004], [2.422, 9.3, 19.805], [8.034, 0.553, 20.211], [0.984, 6.263, 25.534], [1.267, 7.217, 18.495], [6.227, 3.414, 23.529], [0.903, 7.293, 21.674], [9.628, 4.516, 19.979], [6.365, 1.9, 19.791], [4.562, 2.015, 21.597], [1.419, 0.734, 14.34], [7.244, 4.666, 14.143], [4.527, 4.544, 21.79], [6.149, 0.361, 14.501], [1.71, 8.219, 16.103], [0.334, 2.512, 11.39], [1.088, 3.592, 14.796], [3.648, 2.826, 14.137], [0.99, 10.248, 18.008], [7.841, 5.083, 15.881], [0.91, 9.828, 21.875], [6.484, 4.426, 19.716], [2.728, 1.457, 19.938], [6.767, 10.132, 11.93], [9.513, 10.112, 17.491], [2.371, 2.06, 15.216], [1.993, 8.653, 17.913], [5.176, 7.363, 16.921], [0.057, 8.939, 14.28], [3.656, 0.693, 15.769], [5.873, 2.933, 18.079], [6.938, 6.573, 16.441], [9.613, 7.001, 19.883], [5.457, 0.408, 16.283], [5.932, 9.164, 16.77], [2.966, 4.264, 17.794]]}, "run_times": ["melt and quench of 2 cells with the learned potential PET-MAD, 64 runs (173 atoms): 2,261 to 5,002 s each on 4 vCPUs (AMD EPYC, Intel Xeon).", "r²SCAN relaxation, 128 runs (173 atoms): 143 to 1,154 s each on 16 vCPUs (AMD EPYC, Intel Xeon).", "HSE06 single point, 4 runs (173 atoms): 465 to 1,065 s each on 16 vCPUs (AMD EPYC, Intel Xeon)."]}